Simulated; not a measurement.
{"formula": "Ca2FePtO6", "space_group": "P2_1/c", "property": "surface energy and work function", "of": {"face": "(1 0 -1)", "termination": "2 O, with O at 0.56 Å beneath it as cut"}, "method": {"name": "r²SCAN on a slab", "program": "dft", "known_error": "In our r²SCAN tests on four faces of Fe and Ni, work functions were 0.25 to 1.0 eV too low, and Fe's mean surface energy matched measurement; other magnets' are untested."}, "notes": ["The slab was started in the crystal's magnetic order, and no other was tried at the face.", "The surface stress is rough: in our test on one face of a metal, it went from 0.8 to 1.9 N/m with the mesh and the thickness.", "The moments are sizes, for each element's outermost atoms, however deep those lie. Each is within a sphere whose radius is about 0.4 of its atom's shortest bond, so a change in that bond at the face changes the value by that alone.", "The cut breaks 14.4 Ca–O (2.31 to 2.55 Å), 4.8 Fe–O (1.99 Å) and 4.8 Pt–O (2.02 Å) bonds per nm², for the two new faces together.", "The slab's atoms weren't shaken in DFT, so any distortion that orders the orbitals at the face may have been missed. In our tests with a U on six faces whose ions have a choice of orbitals, shaking lowered two surface energies, by 12 and 23%.", "The slab is bare and stoichiometric. A learned potential (PET-OMat) chose its cut and starting positions, from which r²SCAN relaxed it. A reconstruction may have been missed, and no other thickness was tried.", "The values leave out spin–orbit coupling.", "The remaining notes are on the crystal's structure and ground state.", "Without a U, r²SCAN can turn an insulating oxide or halide with moments into a metal.", "r²SCAN can give a metal moments that are too large, or that the real one lacks, and can choose the wrong order."], "caution": "Some of these results are doubtful; see the notes after them.", "values": {"surface_energy_J_per_m2": 1.23, "work_function_eV": 5.57, "tensile_surface_stress_averaged_over_directions_N_per_m": 0.6, "outer_atoms_move_out_from_slab_middle_A": {"O": {"least": -0.24, "greatest": -0.13}}, "moment_within_spheres_of_topmost_atoms_μB": {"Fe": 2.81}, "their_moment_within_spheres_in_the_crystal_μB": {"Fe": 3.36}}, "structure": {"cell": {"a": 5.381, "b": 5.543, "c": 9.175, "beta": 125.19}, "sites": [["Ca", "4e", 0.2652, 0.0583, 0.7509], ["Fe", "2a", 0, 0, 0], ["Pt", "2d", 0.5, 0, 0.5], ["O", "4e", 0.1502, 0.0271, 0.2438], ["O", "4e", 0.2438, 0.7055, 0.0473], ["O", "4e", 0.3449, 0.1996, 0.0454]], "relaxed_in": "r²SCAN", "starting_structure": "a calculated one from the Alexandria database", "slab": {"atoms": 80, "thickness_A": 10.8, "surface_cell": {"a": 5.54, "b": 15.0, "gamma": 90.0}}}, "ground_state": {"method": "r²SCAN", "program": "dft", "energy_above_hull_meV_per_atom": 47, "magnetic_order": "antiferromagnetic"}, "notes_on_the_results": {"notes": ["In r²SCAN+U (U = 2.5 eV on Fe) the crystal is a metal. Here it's relaxed and cut without the U, which our slabs keep only for closed shells, or for magnets with a clear gap. The slab's d or f electrons may still have settled in other orbitals than the crystal's, which isn't checked directly."]}, "run_times": {"this_property": ["The learned potential PET-OMat, first guess at the structure, which DFT may not use (40 atoms): 10 s on 4 vCPUs (AMD EPYC).", "The learned potential PET-OMat, screening and relaxations of candidate slabs, 4 runs: from 1.7 min (at most 96 atoms, 1 face) to 3.5 min (at most 155 atoms, 2 faces) on 16 vCPUs (AMD EPYC), summing to 10 min.", "r²SCAN relaxation in a fixed cell, 3 runs (80 atoms, spin-polarised, cell with vacuum): from 4.8 min (21 k-points, 7 steps) to 7.8 min (28 k-points, 7 steps) on 16 vCPUs (AMD EPYC), summing to 18 min.", "r²SCAN single point, 6 runs (spin-polarised): from 2.6 min (40 atoms, 432 k-points) to 9.2 min (80 atoms, 60 k-points, cell with vacuum) on 16 vCPUs (AMD EPYC), summing to 27 min.", "r²SCAN single point with band energies (80 atoms, 36 k-points, bands at 14 k-points, spin-polarised, cell with vacuum): 8.7 min on 16 vCPUs (AMD EPYC).", "Together these used 17 vCPU-hours.", "These runs were for 3 cuts of its faces together."]}}